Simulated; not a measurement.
{"formula": "NaBaIrH6", "space_group": "F-43m", "property": "refractive index and optical absorption", "method": {"name": "r²SCAN by independent particles, moved to HSE06's gap, without excitons, local fields, phonons or spin–orbit coupling", "program": "dft", "known_error": "In our tests on 54 crystals with direct gaps over 1.2 eV, it missed the refractive index measured below the gap by 3% on average, while Abbe numbers were about a quarter too high, and absorption near the edge was often only half the measured."}, "notes": ["If p, d or f levels of Ir form a band edge, spin–orbit coupling mixes them, which can brighten a weak or forbidden transition, though not one that parity forbids.", "If this gap lies between the filled and the empty d levels of Ir, excitations within that shell can absorb light far below it.", "The onsets share the error of HSE06's gap. In our tests on nine compounds of Pd, Pt or Ir without moments, none an oxide, fluoride or chloride, HSE06 missed the measured gap by 0.3 eV on average, either way.", "The remaining notes are on the crystal's structure and ground state.", "The gap in r²SCAN is typically 20 to 30% too narrow, by our tests.", "With spin–orbit coupling a gap in r²SCAN is usually too narrow, so it needn't be nearer the real one than the gap without."], "caution": "Some of these results are doubtful; see the notes after them.", "values": {"refractive_index_at_long_wavelengths": 1.9, "electronic_permittivity": 3.61, "refractive_index_at_589_nm": 1.94, "abbe_number": 30, "onset_of_direct_absorption_at_1_per_μm_eV": 4.84, "onset_above_band_gap_eV": 0.29, "onset_of_direct_absorption_at_10_per_μm_eV": 5.4, "direct_absorption_at_589_nm_per_μm": 0, "efficiency_of_an_ideal_solar_cell_0.5_μm_thick_by_direct_absorption_percent": 0.0}, "structure": {"cell": {"a": 7.789}, "sites": [["Na", "4a", 0, 0, 0], ["Ba", "4b", 0.5, 0.5, 0.5], ["Ir", "4c", 0.25, 0.25, 0.25], ["H", "24g", 0.0351, 0.25, 0.25]], "relaxed_in": "r²SCAN", "starting_structure": "a calculated one from the Materials Project"}, "ground_state": {"method": "r²SCAN", "program": "dft", "energy_above_hull_meV_per_atom": 0, "magnetic_order": "none"}, "notes_on_the_results": {"notes": ["Every transition is moved up by 0.97 eV, which makes the least direct gap 4.58 eV, as in HSE06. The band gap in HSE06 is 4.55 eV, and without phonons nothing is absorbed between the two.", "The transition across r²SCAN's least direct gap, at X, is weak: its Kane energy 2|p|²/m is 0.01 eV, as a mean over polarisations. That is summed over the 2 transitions within about 0.03 eV of the lowest. The first transition at that point whose mean Kane energy is 1 eV or more lies 0.71 eV higher.", "Up to 12 eV, the mean ε₂, smoothed, has peaks of 5.8 at 6.6 eV, 6.1 at 7.3 eV, 7.9 at 8.1 eV and 3.2 at 11.1 eV.", "Spin–orbit coupling, which is left out, narrows the least direct gap by 0.31 eV, and may move the onsets by as much."]}, "run_times": {"this_property": ["HSE06 single point with band energies (9 atoms, 4×4×4 k-mesh, bands at 1 k-point): 10 s on 16 vCPUs (AMD EPYC).", "r²SCAN single point with independent-particle optics, 2 runs (9 atoms, 5×5×5 k-mesh): 5 s (1 k-point for the optics, 26 empty bands) and 15 s (37 empty bands) on 4 vCPUs (AMD EPYC).", "Together these used 4.0 vCPU-minutes."]}}